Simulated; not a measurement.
{"material": "TaB on 6H-SiC(0001)", "family": "contacts to silicon carbide", "design": {"semiconductor": "6H-SiC", "face": "(0001)", "contact": "TaB"}, "name": "TaB on 6H-SiC(0001)", "semiconductor": "6H-SiC", "semiconductor_face": "(0001)", "contact": "TaB", "contact_structure": "relaxed from COD 2310099", "contact_space_group": "Cmcm", "spin": "none, so any magnetic order is left out", "terminating_element": null, "segregated_element": null, "method": "Periodic cells of alternating semiconductor and contact, each with two interfaces and its own orientation of the contact, which takes the strain. The learned potential PET-MAD chose each cell's endings and arrangement. Our DFT code then relaxed all but the semiconductor's middle in r²SCAN (PAW, 480 eV). A barrier joins r²SCAN's Fermi level to the bulk's HSE06 band edges through the electrostatic potential in that middle, with spin–orbit coupling in the valence edge. It is the named face's, and the interface energy is the mean of that face's and the opposite one's. The interface energy is against the bulk semiconductor and the strained contact, whose strain energy is the learned potential's, at the chemical potentials given, which are in the middle of any range that is left free, and against the pure element for any added atoms. That with no reservoir has each cell at the potentials that favour it least, of those that the two crystals allow. A relaxation has settled once its forces are under 0.12 eV/Å and the next step promises under 0.03 eV, or once they are under 0.35 eV/Å and two steps have gained under 0.03 eV.", "check_against_measurements": {"summary": "This method failed its comparison with measurements on such contacts. Against 8 published barriers of cleanly laid or reacted contacts on bare 6H-SiC, it was 0.39 eV off (root mean square), and 0.18 eV too high on average. Seven more, on oxygen-covered 3C-SiC, were 0.71 eV too low. Over all 15, the difference between two contacts was 0.51 eV off, which is worse than the 0.41 eV of predicting none, and had the right sign in only 12 of 23 pairs that differ by 0.2 eV or more. Most compounds, and interface energies, are unchecked. The calculated gaps are 0.11 to 0.14 eV under the measured ones in Hara's thesis (Kyoto University). So these values are this method's, and aren't known to be a real contact's.", "properties": {}}, "notes": ["with one cell, the barrier is that of the arrangement found, and another search could give a different one", "on this polar face the barrier is rough, as the potential's slope in the semiconductor's middle is followed in a straight line to the face", "every interface is clean and at 0 K; the search lets the outer 3 to 4 Å of each crystal mix, which for a reactive metal can take up most or all of the contact, as that may be only 11 Å thick", "the search is short and can miss the lowest arrangement, and the barriers have no image lowering or band bending", "the k-mesh is shifted to leave out the zone's centre, so states at a band's very edge aren't sampled; a negative barrier means that the Fermi level lies in the band, and its size is rough", "VASP supplied the band edges' small steps from the k-mesh to the true extrema, and the spin–orbit shift", "the search could add or remove outer atoms, so the element that meets the contact needn't be the one that usually ends this face"], "electron_barrier_eV": 1.18, "hole_barrier_eV": 1.73, "hse06_band_gap_eV": 2.91, "interface_energy_J_per_m2": 2.5, "interface_energy_with_no_reservoir_J_per_m2": 3.49, "values_are": "means over the cells", "cells_without_a_result": 0, "barrier_standard_error_eV": 0.27, "barrier_standard_error_is": "from the 0.27 eV by which such a contact's cells usually scatter", "chemical_potentials_against_the_elements_eV": {"Si": -0.36, "C": -0.36, "Ta": -0.88, "B": -0.88}, "cells": [{"contact_face": "(021)", "contact_strains_percent": [-0.7, -6.1], "area_angstrom2": 65.6, "formula": "C72B34Si80Ta40", "electron_barrier_eV": 1.18, "hole_barrier_eV": 1.73, "interface_energy_J_per_m2": 2.5, "rough_electron_barrier_at_the_opposite_face_eV": 1.02, "k_mesh": [4, 4, 1], "largest_force_eV_per_angstrom": 0.045, "relaxation_settled": true, "thickest_mixed_layer_angstrom": 0.0, "contact_atoms": 74, "contact_atoms_over_3.6_angstrom_from_the_semiconductors": 52, "structure_from_the_learned_potential": {"lattice_angstrom": [[6.153, 0.0, 0.0], [0.0, 10.658, 0.0], [3.077, 0.086, 37.553]], "species": ["Ta", "Ta", "Ta", "Ta", "Ta", "Ta", "Ta", "Ta", "B", "B", "B", "B", "B", "B", "B", "B", "Ta", "Ta", "Ta", "Ta", "Ta", "Ta", "Ta", "Ta", "Si", "Si", "Si", "Si", "Si", "Si", "Si", "Si", "C", "C", "C", "C", "C", "C", "C", "C", "Si", "Si", "Si", "Si", "Si", "Si", "Si", "Si", "C", "C", "C", "C", "C", "C", "C", "C", "Si", "Si", "Si", "Si", "Si", "Si", "Si", "Si", "C", "C", "C", "C", "C", "C", "C", "C", "Si", "Si", "Si", "Si", "Si", "Si", "Si", "Si", "C", "C", "C", "C", "C", "C", "C", "C", "Si", "Si", "Si", "Si", "Si", "Si", "Si", "Si", "C", "C", "C", "C", "C", "C", "C", "C", "Si", "Si", "Si", "Si", "Si", "Si", "Si", "Si", "C", "C", "C", "C", "C", "C", "C", "C", "Si", "Si", "Si", "Si", "Si", "Si", "Si", "Si", "C", "C", "C", "C", "C", "C", "C", "C", "Si", "Si", "Si", "Si", "Si", "Si", "Si", "Si", "C", "C", "C", "C", "C", "C", "C", "C", "Si", "Si", "Si", "Si", "Si", "Si", "Si", "Si", "C", "C", "C", "C", "C", "C", "C", "C", "Si", "Si", "Si", "Si", "Si", "Si", "Si", "Si", "B", "B", "Ta", "Ta", "Ta", "Ta", "Ta", "Ta", "Ta", "Ta", "B", "B", "B", "B", "B", "B", "B", "B", "Ta", "Ta", "Ta", "Ta", "Ta", "Ta", "Ta", "Ta", "B", "B", "B", "B", "B", "B", "B", "B", "Ta", "Ta", "Ta", "Ta", "Ta", "Ta", "Ta", "Ta", "B", "B", "B", "B", "B", "B", "B", "B"], "cartesian_positions_angstrom": [[3.075, 0.502, -16.988], [-0.002, 0.502, -16.985], [1.538, 5.843, -16.978], [4.612, 5.843, -16.978], [1.538, 2.884, -16.718], [4.613, 2.884, -16.718], [-0.001, 8.213, -16.716], [3.075, 8.212, -16.714], [-0.001, 4.406, -15.884], [3.075, 4.406, -15.873], [1.54, 9.737, -15.852], [4.612, 9.737, -15.852], [1.54, 0.842, -15.331], [4.61, 0.842, -15.331], [0.0, 6.173, -15.278], [3.076, 6.174, -15.273], [4.624, 7.655, -14.274], [1.527, 7.655, -14.273], [6.15, 2.282, -14.26], [3.073, 2.296, -14.256], [1.528, 4.768, -14.138], [4.624, 4.768, -14.139], [-0.001, 10.148, -14.138], [3.076, 10.14, -14.13], [1.529, 0.91, -12.438], [4.62, 0.911, -12.438], [-0.001, 8.463, -12.237], [3.076, 8.397, -12.233], [0.001, 3.87, -12.211], [3.078, 3.955, -12.2], [1.705, 6.267, -12.089], [4.458, 6.268, -12.088], [1.536, 0.893, -10.518], [4.615, 0.893, -10.518], [-0.001, 8.827, -10.4], [3.076, 8.829, -10.392], [-0.0, 3.595, -10.373], [3.076, 3.599, -10.368], [1.533, 6.222, -10.249], [4.621, 6.223, -10.248], [3.075, 1.777, -9.852], [6.152, 1.775, -9.847], [4.614, 9.765, -9.838], [1.537, 9.765, -9.837], [4.616, 4.448, -9.69], [1.536, 4.448, -9.69], [-0.0, 7.102, -9.664], [3.076, 7.103, -9.643], [3.075, 1.771, -7.942], [-0.001, 1.771, -7.939], [4.614, 9.771, -7.93], [1.537, 9.771, -7.93], [4.615, 4.435, -7.831], [1.536, 4.435, -7.831], [-0.001, 7.11, -7.81], [3.076, 7.11, -7.797], [3.076, 0.0, -7.28], [-0.001, -0.0, -7.279], [1.537, 2.646, -7.255], [4.614, 2.646, -7.255], [4.616, 8.011, -7.21], [1.536, 8.011, -7.21], [-0.001, 5.326, -7.192], [3.076, 5.324, -7.19], [-0.001, -0.001, -5.374], [3.075, -0.0, -5.374], [1.536, 2.654, -5.36], [-0.001, 5.327, -5.319], [4.614, 2.654, -5.36], [3.075, 5.328, -5.319], [1.536, 8.004, -5.331], [4.615, 8.004, -5.331], [4.614, 9.778, -4.722], [1.538, 9.778, -4.722], [6.152, 1.769, -4.725], [4.614, 4.432, -4.71], [3.076, 1.77, -4.725], [1.538, 4.432, -4.71], [6.152, 7.111, -4.708], [3.076, 7.112, -4.709], [4.615, 9.77, -2.831], [1.538, 9.77, -2.831], [6.153, 1.776, -2.831], [4.615, 4.441, -2.831], [3.077, 1.776, -2.831], [1.538, 4.441, -2.831], [6.153, 7.105, -2.831], [3.077, 7.105, -2.831], [3.077, 8.882, -2.204], [6.153, 8.882, -2.204], [4.615, 0.888, -2.204], [3.077, 3.553, -2.204], [1.538, 0.888, -2.204], [6.153, 3.553, -2.204], [4.615, 6.217, -2.204], [1.538, 6.217, -2.204], [3.077, 8.882, -0.317], [6.153, 8.882, -0.317], [4.615, 0.888, -0.317], [3.077, 3.553, -0.317], [1.538, 0.888, -0.317], [6.153, 3.553, -0.317], [4.615, 6.217, -0.317], [1.538, 6.217, -0.317], [0.0, 0.0, 0.314], [3.077, 0.0, 0.314], [1.538, 2.664, 0.314], [0.0, 5.329, 0.314], [4.615, 2.664, 0.314], [3.077, 5.329, 0.314], [1.538, 7.993, 0.314], [4.615, 7.993, 0.314], [0.0, 0.0, 2.206], [3.077, 0.0, 2.206], [1.538, 2.664, 2.206], [0.0, 5.329, 2.206], [4.615, 2.664, 2.206], [3.077, 5.329, 2.206], [1.538, 7.993, 2.206], [4.615, 7.993, 2.206], [3.077, 8.882, 2.831], [6.153, 8.882, 2.831], [4.615, 0.888, 2.831], [3.077, 3.553, 2.831], [1.538, 0.888, 2.831], [6.153, 3.553, 2.831], [4.615, 6.217, 2.831], [1.538, 6.217, 2.831], [3.077, 8.876, 4.718], [6.153, 8.877, 4.718], [4.615, 0.885, 4.711], [3.077, 3.559, 4.723], [1.538, 0.884, 4.711], [6.153, 3.559, 4.723], [4.615, 6.222, 4.732], [1.538, 6.22, 4.732], [4.615, 9.765, 5.34], [1.538, 9.764, 5.34], [6.154, 1.775, 5.331], [4.615, 4.446, 5.356], [3.076, 1.775, 5.331], [1.539, 4.444, 5.356], [6.154, 7.109, 5.361], [3.076, 7.109, 5.361], [-0.0, 1.774, 7.203], [3.077, 1.773, 7.203], [4.615, 9.762, 7.224], [1.538, 9.762, 7.224], [4.616, 4.447, 7.26], [1.538, 4.447, 7.26], [3.077, 7.114, 7.273], [-0.001, 7.114, 7.273], [3.076, 10.66, 7.836], [-0.0, 10.661, 7.836], [4.615, 2.644, 7.845], [1.539, 2.644, 7.844], [0.0, 5.337, 7.888], [3.077, 5.337, 7.887], [1.538, 8.009, 7.894], [4.615, 8.01, 7.895], [4.615, 2.622, 9.72], [1.538, 2.622, 9.719], [3.074, 10.641, 9.708], [-0.003, 10.641, 9.708], [1.535, 8.01, 9.83], [4.612, 8.01, 9.831], [3.075, 5.338, 9.82], [-0.001, 5.338, 9.82], [4.614, 4.382, 10.36], [1.537, 4.382, 10.36], [1.535, 9.812, 10.401], [4.612, 9.812, 10.401], [-0.001, 1.729, 10.428], [3.076, 1.729, 10.428], [3.075, 7.144, 10.46], [-0.002, 7.144, 10.46], [4.614, 4.137, 12.299], [1.537, 4.137, 12.299], [3.076, 5.69, 12.762], [-0.0, 5.69, 12.762], [1.538, 0.335, 12.836], [4.614, 0.335, 12.836], [1.536, 8.202, 12.754], [4.613, 8.202, 12.754], [-0.001, 2.72, 13.07], [3.076, 2.72, 13.07], [-0.001, 9.588, 13.912], [3.075, 9.588, 13.912], [4.614, 4.259, 13.974], [1.537, 4.259, 13.974], [3.075, 0.685, 14.546], [-0.001, 0.685, 14.546], [1.538, 6.037, 14.544], [4.614, 6.037, 14.544], [4.613, 2.21, 15.42], [1.537, 2.21, 15.42], [-0.001, 7.569, 15.311], [3.076, 7.569, 15.31], [4.613, 9.913, 15.608], [1.537, 9.913, 15.608], [-0.002, 4.605, 15.634], [3.075, 4.605, 15.634], [4.613, 6.153, 16.45], [1.537, 6.153, 16.45], [-0.002, 0.778, 16.485], [3.075, 0.778, 16.485], [4.614, 7.879, 17.095], [1.538, 7.879, 17.095], [-0.001, 2.547, 17.154], [3.076, 2.547, 17.154], [4.614, 4.072, 18.005], [1.537, 4.072, 18.005], [-0.001, 9.388, 17.987], [3.075, 9.388, 17.987], [4.614, 1.113, 18.217], [1.538, 1.113, 18.217], [-0.001, 6.459, 18.192], [3.076, 6.459, 18.191], [4.614, 7.968, 19.08], [1.537, 7.968, 19.08], [-0.001, 2.641, 19.085], [3.076, 2.64, 19.085], [4.615, 9.706, 19.729], [1.537, 9.706, 19.729], [-0.001, 4.393, 19.741], [3.076, 4.393, 19.74]]}, "structure_relaxed_in_r2scan": {"lattice_angstrom": [[6.153, 0.0, 0.0], [0.0, 10.658, 0.0], [3.076, 0.167, 37.6]], "species": ["Ta", "Ta", "Ta", "Ta", "Ta", "Ta", "Ta", "Ta", "B", "B", "B", "B", "B", "B", "B", "B", "Ta", "Ta", "Ta", "Ta", "Ta", "Ta", "Ta", "Ta", "Si", "Si", "Si", "Si", "Si", "Si", "Si", "Si", "C", "C", "C", "C", "C", "C", "C", "C", "Si", "Si", "Si", "Si", "Si", "Si", "Si", "Si", "C", "C", "C", "C", "C", "C", "C", "C", "Si", "Si", "Si", "Si", "Si", "Si", "Si", "Si", "C", "C", "C", "C", "C", "C", "C", "C", "Si", "Si", "Si", "Si", "Si", "Si", "Si", "Si", "C", "C", "C", "C", "C", "C", "C", "C", "Si", "Si", "Si", "Si", "Si", "Si", "Si", "Si", "C", "C", "C", "C", "C", "C", "C", "C", "Si", "Si", "Si", "Si", "Si", "Si", "Si", "Si", "C", "C", "C", "C", "C", "C", "C", "C", "Si", "Si", "Si", "Si", "Si", "Si", "Si", "Si", "C", "C", "C", "C", "C", "C", "C", "C", "Si", "Si", "Si", "Si", "Si", "Si", "Si", "Si", "C", "C", "C", "C", "C", "C", "C", "C", "Si", "Si", "Si", "Si", "Si", "Si", "Si", "Si", "C", "C", "C", "C", "C", "C", "C", "C", "Si", "Si", "Si", "Si", "Si", "Si", "Si", "Si", "B", "B", "Ta", "Ta", "Ta", "Ta", "Ta", "Ta", "Ta", "Ta", "B", "B", "B", "B", "B", "B", "B", "B", "Ta", "Ta", "Ta", "Ta", "Ta", "Ta", "Ta", "Ta", "B", "B", "B", "B", "B", "B", "B", "B", "Ta", "Ta", "Ta", "Ta", "Ta", "Ta", "Ta", "Ta", "B", "B", "B", "B", "B", "B", "B", "B"], "cartesian_positions_angstrom": [[3.076, 0.472, -16.918], [-0.0, 0.472, -16.917], [1.538, 5.803, -16.952], [4.615, 5.803, -16.952], [1.538, 2.858, -16.671], [4.615, 2.858, -16.671], [-0.0, 8.188, -16.685], [3.076, 8.188, -16.685], [-0.0, 4.407, -15.853], [3.076, 4.407, -15.853], [1.538, 9.723, -15.82], [4.615, 9.723, -15.82], [1.539, 0.818, -15.237], [4.614, 0.818, -15.237], [-0.0, 6.154, -15.266], [3.076, 6.154, -15.266], [4.616, 7.645, -14.259], [1.537, 7.645, -14.259], [6.153, 2.289, -14.239], [3.076, 2.292, -14.237], [1.537, 4.782, -14.128], [4.616, 4.782, -14.128], [-0.0, 10.075, -14.109], [3.076, 10.072, -14.11], [1.541, 0.894, -12.48], [4.612, 0.894, -12.48], [0.0, 8.311, -12.226], [3.077, 8.314, -12.226], [-0.0, 3.931, -12.205], [3.077, 3.934, -12.204], [1.547, 6.316, -12.098], [4.607, 6.316, -12.098], [1.538, 0.895, -10.522], [4.615, 0.895, -10.522], [0.0, 8.828, -10.401], [3.077, 8.827, -10.4], [-0.0, 3.598, -10.365], [3.077, 3.597, -10.365], [1.537, 6.224, -10.241], [4.617, 6.225, -10.241], [3.076, 1.772, -9.864], [6.154, 1.773, -9.865], [4.615, 9.77, -9.855], [1.538, 9.77, -9.855], [4.615, 4.451, -9.693], [1.538, 4.451, -9.692], [0.0, 7.11, -9.65], [3.077, 7.108, -9.651], [3.077, 1.773, -7.937], [-0.0, 1.773, -7.938], [4.615, 9.77, -7.929], [1.538, 9.769, -7.929], [4.615, 4.44, -7.828], [1.539, 4.438, -7.828], [-0.0, 7.111, -7.796], [3.077, 7.111, -7.798], [3.076, 0.002, -7.289], [0.0, 0.002, -7.288], [1.538, 2.647, -7.264], [4.615, 2.648, -7.264], [4.615, 8.014, -7.213], [1.539, 8.013, -7.213], [0.0, 5.327, -7.196], [3.076, 5.328, -7.196], [-0.0, 0.003, -5.374], [3.077, 0.002, -5.376], [1.538, 2.657, -5.362], [-0.0, 5.33, -5.32], [4.615, 2.657, -5.361], [3.077, 5.329, -5.32], [1.538, 8.007, -5.329], [4.615, 8.007, -5.329], [4.615, 9.78, -4.725], [1.538, 9.78, -4.725], [6.153, 1.772, -4.729], [4.615, 4.433, -4.714], [3.077, 1.771, -4.729], [1.538, 4.433, -4.714], [6.153, 7.112, -4.711], [3.077, 7.112, -4.711], [4.615, 9.77, -2.831], [1.538, 9.77, -2.831], [6.153, 1.776, -2.831], [4.615, 4.441, -2.831], [3.077, 1.776, -2.831], [1.538, 4.441, -2.831], [6.153, 7.105, -2.831], [3.077, 7.105, -2.831], [3.077, 8.882, -2.204], [6.153, 8.882, -2.204], [4.615, 0.888, -2.204], [3.077, 3.553, -2.204], [1.538, 0.888, -2.204], [6.153, 3.553, -2.204], [4.615, 6.217, -2.204], [1.538, 6.217, -2.204], [3.077, 8.882, -0.317], [6.153, 8.882, -0.317], [4.615, 0.888, -0.317], [3.077, 3.553, -0.317], [1.538, 0.888, -0.317], [6.153, 3.553, -0.317], [4.615, 6.217, -0.317], [1.538, 6.217, -0.317], [0.0, 0.0, 0.314], [3.077, 0.0, 0.314], [1.538, 2.664, 0.314], [0.0, 5.329, 0.314], [4.615, 2.664, 0.314], [3.077, 5.329, 0.314], [1.538, 7.993, 0.314], [4.615, 7.993, 0.314], [0.0, 0.0, 2.206], [3.077, 0.0, 2.206], [1.538, 2.664, 2.206], [0.0, 5.329, 2.206], [4.615, 2.664, 2.206], [3.077, 5.329, 2.206], [1.538, 7.993, 2.206], [4.615, 7.993, 2.206], [3.077, 8.882, 2.831], [6.153, 8.882, 2.831], [4.615, 0.888, 2.831], [3.077, 3.553, 2.831], [1.538, 0.888, 2.831], [6.153, 3.553, 2.831], [4.615, 6.217, 2.831], [1.538, 6.217, 2.831], [3.077, 8.881, 4.717], [6.153, 8.882, 4.717], [4.615, 0.889, 4.712], [3.077, 3.555, 4.723], [1.538, 0.888, 4.712], [6.153, 3.556, 4.723], [4.615, 6.219, 4.726], [1.538, 6.218, 4.726], [4.615, 9.771, 5.344], [1.538, 9.77, 5.344], [6.153, 1.776, 5.341], [4.615, 4.445, 5.359], [3.076, 1.775, 5.341], [1.538, 4.444, 5.359], [6.154, 7.109, 5.355], [3.076, 7.108, 5.354], [0.0, 1.773, 7.216], [3.077, 1.773, 7.216], [4.615, 9.769, 7.228], [1.538, 9.769, 7.228], [4.615, 4.446, 7.259], [1.538, 4.447, 7.259], [3.076, 7.112, 7.252], [0.0, 7.112, 7.252], [3.077, 10.661, 7.856], [-0.0, 10.661, 7.856], [4.615, 2.648, 7.862], [1.538, 2.648, 7.862], [-0.0, 5.342, 7.893], [3.077, 5.342, 7.893], [1.538, 8.004, 7.877], [4.615, 8.004, 7.877], [4.615, 2.636, 9.736], [1.538, 2.636, 9.736], [3.077, 10.651, 9.739], [-0.0, 10.651, 9.739], [1.538, 8.004, 9.786], [4.615, 8.004, 9.786], [3.077, 5.342, 9.809], [0.0, 5.342, 9.81], [4.615, 4.394, 10.387], [1.538, 4.394, 10.387], [1.538, 9.782, 10.41], [4.615, 9.782, 10.41], [0.0, 1.755, 10.447], [3.077, 1.755, 10.448], [3.077, 7.141, 10.464], [0.0, 7.141, 10.464], [4.614, 4.186, 12.32], [1.538, 4.186, 12.32], [3.076, 5.752, 12.843], [-0.0, 5.752, 12.843], [1.538, 0.329, 12.869], [4.614, 0.329, 12.869], [1.538, 8.234, 12.906], [4.615, 8.234, 12.906], [-0.0, 2.741, 13.126], [3.076, 2.741, 13.126], [-0.0, 9.631, 13.99], [3.076, 9.631, 13.99], [4.614, 4.327, 13.998], [1.538, 4.327, 13.998], [3.076, 0.735, 14.554], [-0.001, 0.735, 14.554], [1.538, 6.099, 14.594], [4.614, 6.099, 14.594], [4.614, 2.264, 15.471], [1.538, 2.264, 15.471], [-0.001, 7.626, 15.398], [3.076, 7.626, 15.398], [4.614, 10.003, 15.661], [1.538, 10.003, 15.661], [-0.0, 4.674, 15.682], [3.076, 4.675, 15.682], [4.614, 6.221, 16.514], [1.538, 6.221, 16.514], [-0.001, 0.848, 16.58], [3.076, 0.848, 16.58], [4.614, 7.94, 17.158], [1.538, 7.94, 17.158], [-0.001, 2.594, 17.214], [3.076, 2.595, 17.214], [4.614, 4.119, 18.08], [1.538, 4.119, 18.08], [-0.001, 9.454, 18.064], [3.076, 9.454, 18.064], [4.614, 1.178, 18.293], [1.538, 1.178, 18.293], [-0.001, 6.518, 18.26], [3.076, 6.518, 18.26], [4.614, 8.032, 19.152], [1.538, 8.032, 19.152], [-0.001, 2.704, 19.173], [3.076, 2.704, 19.174], [4.614, 9.765, 19.796], [1.538, 9.765, 19.796], [-0.001, 4.439, 19.805], [3.076, 4.439, 19.805]]}}], "notes_on_the_results": {"notes": ["the search could add or remove atoms at the chemical potentials given, as if from a reservoir, and the interface energy includes what that gained; had the two crystals been their only source, with pure elements left over, the same cells would give 3.49 J/m², or less if those elements reacted in turn"]}, "run_times": ["structure search with the learned potential PET-MAD, 4 runs (190 to 248 atoms): 821 to 1,332 s each on 16 vCPUs (AMD EPYC).", "r²SCAN relaxation in our DFT code (226 atoms): 378 s on 16 vCPUs (Intel Xeon).", "r²SCAN single point in our DFT code (226 atoms): 673 s on 16 vCPUs (AMD EPYC)."]}